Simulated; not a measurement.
{"formula": "YGeSe", "space_group": "I4/mmm", "property": "relaxed structure and formation energy", "method": {"name": "r²SCAN", "program": "dft", "known_error": "On compounds other than oxides and halides in our tests, it missed measured formation enthalpies by 0.06 eV per atom and volumes by 1.6% on average. Its competing phases and elements may have used any of our builds. Put on one zero, their energies agreed within 0.13 meV per atom in nine of ten, but about one magnetic run in fifty ended in another state."}, "notes": ["A learned potential took the relaxation's first steps, and DFT finished it. No distortion of lower symmetry was looked for, except any that an order of spins or orbitals brings, so the crystal may be unstable against one.", "The hull is built from a list of measured and predicted phases of these elements, in the same method. Most of those were relaxed by a learned potential and then loosely by DFT, which in a few left the potential's cell as it was.", "In our tests the cohesive energies of 22 transition metals missed by 0.4 eV per atom on average, and a compound carries its elements' errors in proportion.", "The states at the Fermi level are averaged over about 0.1 eV.", "The formation energy is relative to hcp Y (ferromagnetic in r²SCAN, unlike the real metal; the moments lower that metal by about 40 meV per Y atom), diamond Ge and trigonal Se.", "Our list of phases has no other structure of this formula, so none was compared."], "values": {"formation_energy_eV_per_atom": -1.355, "energy_above_hull_meV_per_atom": 120, "cohesive_energy_eV_per_atom": 4.86, "band_gap_eV": 0.0, "states_at_fermi_level_per_eV_per_atom": 0.33, "unenhanced_sommerfeld_coefficient_mJ_per_K2_per_mol_of_atoms": 0.78, "density_g_per_cm3": 5.88, "volume_Å3_per_atom": 22.64, "magnetic_order": "none", "dimensions_of_bonding": 3, "is_polar": false, "nearest_neighbours_Å": {"Ge–Ge": 2.73, "Y–Se": 2.86}, "neighbours": {"Y": "5 Se (4 at 2.86 and 1 at 3.08 Å) and 4 Ge at 3.23 Å", "Ge": "4 Ge at 2.73 Å and 4 Y at 3.23 Å", "Se": "5 Y (4 at 2.86 and 1 at 3.08 Å) [SeY₅ square pyramid]"}, "shortest_distances_of_other_pairs_Å": {"Y–Y": 3.86}, "lowest_mixture_of_other_formulas": [{"formula": "Y5GeSe5", "space_group": "C2/m", "share_of_atoms": 0.733, "formation_energy_eV_per_atom": -2.011, "structure_is_from": "Alexandria"}, {"formula": "Ge", "share_of_atoms": 0.267}], "energy_above_that_mixture_meV_per_atom": 120}, "structure": {"cell": {"a": 3.859, "c": 18.243}, "sites": [["Y", "4e", 0, 0, 0.1422], ["Ge", "4c", 0, 0.5, 0], ["Se", "4e", 0, 0, 0.311]], "relaxed_in": "r²SCAN", "before_relaxation": {"source": "a calculated one from the Alexandria database", "space_group": "I4/mmm", "cell": {"a": 3.879, "c": 18.258}, "sites": [["Y", "4e", 0, 0, 0.1424], ["Ge", "4c", 0, 0.5, 0], ["Se", "4e", 0, 0, 0.3106]]}}, "notes_on_the_results": {"notes": ["Through its 5 Se, Y shares edges with 8 Y, and corners with 4 Y (Y–Se–Y 145°). That count leaves out Ge.", "No lower state came from starting with parallel or opposed spins. The first, coarse run had moments, which died in the relaxation."]}, "run_times": {"relaxation_and_ground_state": ["The learned potential PET-MAD, first guess at the structure, which DFT may not use (6 atoms): 16 s on 4 vCPUs (AMD EPYC).", "r²SCAN single point, 11 runs: from 8 s (6 atoms, 256 k-points, light settings) to 40 s (12 atoms, 128 k-points, spin-polarised, light settings) on 4 vCPUs (Intel Xeon), summing to 3.2 min.", "r²SCAN single point (12 atoms, 196 k-points, spin-polarised, light settings): 50 s on 16 vCPUs (Intel Xeon).", "r²SCAN relaxation (6 atoms, 400 k-points, spin-polarised, 5 steps): 12 s on 16 vCPUs (Intel Xeon).", "r²SCAN single point with band energies (6 atoms, 400 k-points, bands at 157 k-points): 23 s on 4 vCPUs (Intel Xeon).", "Together these used 32 vCPU-minutes."]}}